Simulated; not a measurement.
{"formula": "La4Bi2S9", "space_group": "Pnma", "property": "point defect", "of": {"defect": "La on Bi's site", "site": ["Bi", "4c", 0.4344, 0.25, 0.4445]}, "method": {"name": "r²SCAN+rVV10 supercell at one k-point, searched from several starting structures in PBEsol, corrected for its size, and set against HSE06's band edges", "program": "VASP 6.6.1, with our DFT code for the band edges and the permittivity, and pydefect 0.10.1 for the correction"}, "notes": ["Charges from +2 to −2 were calculated, in a supercell of 180 atoms whose images lie 12.1 Å apart. There, at one mean-value k-point, away from Γ, VASP relaxed 17 defect structures with PBEsol, and then, with r²SCAN+rVV10, the best at each charge that the defect held. A relaxation stops, often at its first step in the second functional, once it is predicted to gain under 4 meV more in the first or 8 meV in the second, and that gain is counted. One that runs out of steps may have up to 50 meV left. The size correction (after Kumagai and Oba) uses a static permittivity of 23 to 30 by axis. Of two sites it is on the one that is lowest at a charge of 0, by 0.24 eV in PBEsol. Its other charges were started only there, and on another site its levels may differ.", "An electron that might trap itself beside it wasn't sought. This La has no valence electron left to give once the defect's charge is 0, so at +2 the further holes are on the host's atoms. Only the nearest neighbours are listed, so longer bonds may be left out."], "caution": "Some of these results are doubtful; see the notes after them.", "values": {"stable_charges": null, "transition_levels": null, "formation_energy_with_fermi_level_at_valence_band_top_eV": null, "formation_energy_with_fermi_level_in_mid_gap_eV": null}, "structure": {"cell": {"a": 28.467, "b": 4.025, "c": 12.907}, "sites": [["La", "4c", 0.0509, 0.25, 0.2444], ["La", "4c", 0.1866, 0.25, 0.1124], ["La", "4c", 0.3075, 0.25, 0.9319], ["La", "4c", 0.3206, 0.25, 0.2674], ["Bi", "4c", 0.0606, 0.25, 0.5742], ["Bi", "4c", 0.4344, 0.25, 0.4445], ["S", "4c", 0.1341, 0.25, 0.9013], ["S", "4c", 0.1453, 0.25, 0.322], ["S", "4c", 0.1574, 0.25, 0.598], ["S", "4c", 0.2558, 0.25, 0.7358], ["S", "4c", 0.2687, 0.25, 0.469], ["S", "4c", 0.3881, 0.25, 0.6286], ["S", "4c", 0.4396, 0.25, 0.2115], ["S", "4c", 0.4602, 0.25, 0.9049], ["S", "4c", 0.4987, 0.25, 0.6119]], "relaxed_in": "r²SCAN+rVV10", "starting_structure": "a calculated one from the Materials Project"}, "ground_state": {"method": "r²SCAN+rVV10", "program": "our DFT code", "energy_above_hull_meV_per_atom": 13, "magnetic_order": "none"}, "notes_on_the_results": {"notes": ["The band edges are HSE06's, by our DFT code, 1.7 eV apart. Aligned by the mean electrostatic potential, HSE06's valence-band top lies 0.32 eV below r²SCAN+rVV10's, and its conduction-band bottom 0.12 eV above r²SCAN+rVV10's, whose gap is 1.27 eV with the supercell's settings. These values leave out spin–orbit coupling, which narrows the ground state's gap by 0.03 eV. Unless it is said below, a deep level stays put while those edges move, so its depth changes by that edge's shift.", "The defect's levels aren't settled, since not every starting structure settled in the search for a distortion that traps a hole there.", "What follows is what came out all the same, and none of it is settled. As the Fermi level rises through the gap, the defect's charge goes from +2 to 0. (+2/0) isn't settled: at a charge of +1, its electron might trap itself in so polar a crystal, and no distortion that would trap it was calculated. Whatever that state's energy, the charges +2 and 0 cross 0.01 eV above the valence-band top and 1.69 eV below the conduction-band bottom. The charge of 0 may not be stable at all, since the state at a charge of +1 may lie lower.", "At a charge of 0, it has 7 S at 2.81 to 2.98 Å, where Bi had 7 S at 2.72 to 3.01 Å. At a charge of +2, it has 7 S at 2.80 to 2.92 Å, where Bi had 7 S at 2.72 to 3.01 Å, and lies 0.3 Å off the site, and two S have formed a bond of 2.12 Å.", "Formation energy, not settled: −0.02 eV with the Fermi level in mid-gap (−0.05 eV at the valence-band top and −0.02 eV at the conduction-band bottom), under the conditions of growth that favour the defect most, with chemical potentials, counted from the elements at 0 K, of −5.16 eV for La and 0.00 eV for Bi, in equilibrium with solid La₂S₃ from the Materials Project and solid LaBiS₃ (structure by analogy). Where the energy is below zero, the defect would form until it had moved the Fermi level. These energies put the crystal 13 meV per atom above its competing phases of other formulas, which is within the functional's error, so it is taken as level with them, which narrows the chemical potentials' range or fixes them.", "Where La has a partly filled d or f shell, its levels are less sure, since r²SCAN misplaces such a shell. Much of the conduction-band bottom lies on La, whose 4f levels r²SCAN+rVV10 misplaces, so the defect's levels are less sure than usual. Not every starting structure settled in the search for a distortion that traps a hole at a charge of 0, so a lower state at a charge of +1 may have been missed.", "These further numbers aren't settled. With a calculated band mass of 0.86 free-electron masses, a hydrogen-like model would bind the electron at a charge of +1 by roughly 0.068 eV.", "The remaining notes are on the crystal's structure and ground state.", "Spin–orbit coupling narrows the gap in r²SCAN+rVV10 little, if at all. In our tests on such compounds of Pb, Bi or Po, that gap was typically 20 to 30% narrower than HSE06's, which may itself be too wide."], "on_the_method": {"known_error": "This sort of defect wasn't checked systematically, but donors' levels deeper than 0.1 eV were 0.4 eV from measured ones on average, and anion vacancies' 0.6 eV; formation energies were 0.5 eV off for Schottky and Frenkel pairs, nearly all in halides, and a like calculation of neutral oxygen vacancies was 0.8 eV off."}}, "run_times": {"this_property": ["Our DFT code, r²SCAN single point, 2 runs (60 atoms): 23 s (10 k-points) and 47 s (28 k-points) on 16 vCPUs (AMD EPYC).", "Our DFT code, r²SCAN single point with band energies, 2 runs (60 atoms, 10 k-points): 35 s (bands at 9 k-points) and 99 s (bands at 40 k-points) on 16 vCPUs (AMD EPYC).", "Our DFT code, HSE06 single point (60 atoms, 6 k-points): 12 min on 32 vCPUs (AMD EPYC).", "Our DFT code, r²SCAN single point with band energies (60 atoms, 21 k-points, bands at 4 k-points): 21 s on 16 vCPUs (AMD EPYC).", "Our DFT code, r²SCAN DFPT Γ-point phonons, permittivity and Born charges with their ground state (60 atoms, 16 k-points, further k-points of its own for the field's response): 15 min on 16 vCPUs (AMD EPYC).", "pydefect, finite-size charge corrections, 22 runs: 2 to 22 s each on 4 vCPUs (AMD EPYC), summing to 2.4 min.", "Its runs, timed or not, include those on the perfect crystal, and any on an element, but not those behind its hull of competing phases."]}}